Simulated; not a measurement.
{"what": "The passage of one Ru atom through monolayer h-BN with a single B vacancy, at 6% biaxial tension.", "series": ["Metals through monolayer h-BN with a single B vacancy, at 6% biaxial tension (the metal changes)", "Ru through monolayer h-BN with a single B vacancy, under biaxial tension (the strain changes)"], "method": "Plane-wave PAW DFT in our DFT code, with a smooth cutoff about 510 eV, Gaussian smearing of 0.01 eV, a dipole correction and a search for lower electronic states at each minimum and top. Structures, and every value that names no other method, are from r²SCAN+rVV10 on Γ alone, at its own lattice constant. The values of HSE06+rVV10, rev-vdW-DF2, RPBE are single points at those structures, and not their own minima or saddles. HSE06's rVV10 has our DFT code's own fitted damping. RPBE has no dispersion. The periodic cell is neutral, with one guest, and the sheet free-standing, with no substrate, metal film or field. Energies are static, with no zero-point or thermal terms, and with collinear spin and no spin–orbit coupling.", "search": "The learned potential PET-MAD-S 1.6 proposed the structures: it dropped the atom on up to ten spots of each face (or of one, where they're alike) and put it at 16 random places in the sheet, all within 2.3 Å of the defect's middle, and relaxed 5 ways through, of which 1 had its minima relaxed in DFT. The minima and tops given here were then relaxed in r²SCAN+rVV10, with every atom free and the cell fixed, the tops by a climbing elastic band. The atom was also dropped into the widest channel in r²SCAN+rVV10 itself. The path is the lowest over all those hops, which may be joined through copies by symmetry. Hops that looked far lower than the highest weren't climbed. No path was tried on which the atom stays behind in place of one of the sheet's, so a lower route may exist.", "lab_check": "The barriers are unchecked, as we found no measured one for a metal's passage through a known opening. Against related measurements, mostly on supported sheets or bulk crystals, r²SCAN+rVV10 missed two of our marks. Taking a top under the free atom's energy plus 0.3 eV as passable, it gave 4 of 5 reported outcomes (3 of them inferred with DFT's help), but not the only one that was blocked, Au at bilayer silica. For K on graphene it gave a binding 46% (0.46 eV) stronger, and a height just over 7% lower, than those on graphite, against marks of 25% and 7%. It met our marks on 6 bond lengths in graphene's holes (1.2% off on average; 4 are EXAFS fits of N-doped carbon powders) and on adatoms' sites and magnetism (5 of 6 right, but not Co's site).", "known_errors": "The search can miss a lower path or minimum. A second one, with other random starts and twice the effort, moved 5 of 58 random cases' barriers by over 0.1 eV: one down by 0.4 eV (53%), and four up by 8 to 14%. Another learned potential led DFT to a barrier over 0.1 eV lower in 2 of 27 (by 4 to 5%), and to such a deeper minimum in 1 of 28 (by 7% of its binding). Cells about twice as large moved 10 barriers by 0.05 eV on average (1.5% of their mean, but 45% of the smallest), and their binding energies by up to 7%, though the cases that depend most on the k-mesh weren't among them. In 4 cases VASP, on the same structures, differed by up to 0.02 eV in the barrier (at most 8%) and up to 0.13 eV in the binding energy (29% of that one).", "definitions": "A minimum counts if the guest has pulled none of the sheet's atoms from its place and lies within 3.1 Å of the defect's axis, or else only where no other was found. A landing is the lowest such one that an atom dropped from that side relaxed into, which can lie within the sheet, or at which the proposed paths stopped at over 0.5 Å from the middle on that side, if the way from there has the same top. A barrier is the path's top over that landing, so it leaves out the energy to get away again afterwards. The binding energy is the free atom's and the empty sheet's, less that of the deepest minimum that counts, which needn't lie on the path. A height is over the sheet's middle plane, as that lies about the atom. The solid metal is hcp Ru.", "empty_sheet": {"cell": "N36B35", "unstrained_lattice_constant_A": 2.499, "faces_are_alike": true, "widest_straight_channel_radius_to_the_nuclei_A": 1.88, "buckling_A": 0.0, "cell_moment_muB": {"r²SCAN+rVV10": 1.0, "HSE06+rVV10": 1.0, "rev-vdW-DF2": 1.0, "RPBE": 1.0}, "highest_filled_and_lowest_empty_level_from_the_upper_vacuum_eV": {"r²SCAN+rVV10": [-6.23, -4.73], "HSE06+rVV10": [-6.78, -4.36]}, "about": "This is the lowest form that was found from starts near the plain cut. One whose atoms have hopped to other sites could be lower.", "largest_move_as_the_opening_relaxed_A": 0.36}, "free_atom_moment_muB": {"r²SCAN+rVV10": 4.0, "HSE06+rVV10": 4.0, "rev-vdW-DF2": 4.0, "RPBE": 4.0}, "outcome": "In r²SCAN+rVV10 the opening holds the atom 7.4 eV more tightly than the perfect sheet does, so getting away costs more than passing.", "energies": {"barrier_from_above_eV": {"r²SCAN+rVV10": 0.63, "HSE06+rVV10": 0.7, "rev-vdW-DF2": 0.59, "RPBE": 0.79}, "binding_energy_eV": {"r²SCAN+rVV10": 8.87, "HSE06+rVV10": 8.83, "rev-vdW-DF2": 9.51, "RPBE": 8.33}, "top_over_the_free_atom_eV": {"r²SCAN+rVV10": -8.24, "HSE06+rVV10": -8.13, "rev-vdW-DF2": -8.92, "RPBE": -7.54}, "deepest_minimum_over_the_solid_metal_eV": {"r²SCAN+rVV10": -2.2}, "top_over_the_solid_metal_eV": {"r²SCAN+rVV10": -1.57}, "deepest_minimum_over_an_adatom_on_the_perfect_sheet_eV": {"r²SCAN+rVV10": -7.4, "HSE06+rVV10": -7.47, "rev-vdW-DF2": -7.8, "RPBE": -7.4}, "top_over_an_adatom_on_the_perfect_sheet_eV": {"r²SCAN+rVV10": -6.77, "HSE06+rVV10": -6.77, "rev-vdW-DF2": -7.21, "RPBE": -6.61}}, "agreement": {"barrier_from_above": "The 4 functionals span 0.20 eV (32% of r²SCAN+rVV10's value), and agree on the sign.", "binding_energy": "The 4 functionals span 1.18 eV (13% of r²SCAN+rVV10's value), and agree on the sign.", "top_over_the_free_atom": "The 4 functionals span 1.38 eV (17% of r²SCAN+rVV10's value), and agree on the sign."}, "rates": {"about": "log₁₀ of the passages a second of an atom at the upper landing, by Arrhenius's law with an assumed, and not calculated, attempt frequency of 10¹³ per second. It leaves out getting away on the far side, and the atom's leaving by easier ways.", "at_100_C": {"r²SCAN+rVV10": 4.5, "HSE06+rVV10": 3.5, "rev-vdW-DF2": 5.0, "RPBE": 2.3, "spread_in_decades": 2.7}, "at_400_C": {"r²SCAN+rVV10": 8.3, "HSE06+rVV10": 7.8, "rev-vdW-DF2": 8.6, "RPBE": 7.1, "spread_in_decades": 1.5}}, "landing_from_above": {"height_A": 0.82, "nearest_neighbours_A": {"N": [1.93, 1.93, 1.93]}, "guest_hirshfeld_moment_muB": 0.89, "guest_bader_charge_e": 1.08, "largest_move_of_a_sheet_atom_A": 0.17, "cell_moment_muB": {"r²SCAN+rVV10": 1.0, "HSE06+rVV10": 1.0, "rev-vdW-DF2": 1.0, "RPBE": 1.0}, "highest_filled_and_lowest_empty_level_from_the_upper_vacuum_eV": {"r²SCAN+rVV10": [-4.7, -3.81], "HSE06+rVV10": [-5.58, -3.39]}}, "top_of_the_path": {"height_A": 0.0, "nearest_neighbours_A": {"N": [1.83, 1.88, 1.88]}, "guest_hirshfeld_moment_muB": 0.78, "guest_bader_charge_e": 1.02, "largest_move_of_a_sheet_atom_A": 0.06, "cell_moment_muB": {"r²SCAN+rVV10": 1.0, "HSE06+rVV10": 1.0, "rev-vdW-DF2": 1.0, "RPBE": 1.0}, "highest_filled_and_lowest_empty_level_from_the_upper_vacuum_eV": {"r²SCAN+rVV10": [-4.34, -3.5], "HSE06+rVV10": [-5.15, -3.05]}, "energy_of_bending_the_sheet_alone_eV": 0.37}, "path": {"about": "From above to below, in r²SCAN+rVV10. Energies count from the landing from above, and the images' include the smearing's entropy.", "steps": [{"minimum_eV": 0.0, "height_A": 0.82, "nearest_neighbours_A": {"N": [1.93, 1.93, 1.93]}}, {"hop": "climbed", "top_eV": 0.63, "images_height_A": [0.82, 0.57, 0.0, -0.58, -0.82], "images_eV": [0.0, 0.13, 0.63, 0.13, 0.0], "images_cell_moment_muB": [1.0, 1.0, 1.0, 1.0, 1.0]}, {"minimum_eV": 0.0, "height_A": -0.82, "nearest_neighbours_A": {"N": [1.93, 1.93, 1.93]}}], "crosses_this_far_from_the_axis_A": 0.1}, "structures": {"about": "Cartesian positions in Å, from r²SCAN+rVV10, of the guest and of 24 of the sheet's atoms about its way.", "cell": [[15.896, 0.0, 0.0], [-7.948, 13.767, 0.0], [0.0, 0.0, 14.0]], "empty": ["N 1.64 -0.95 0.00", "B -1.37 2.37 0.00", "N -0.01 1.89 0.00", "N -1.35 3.90 0.00", "B 1.37 -2.38 0.00", "N 2.70 -3.12 0.00", "B 2.74 0.00 0.00", "N 4.05 -0.78 0.00", "B 1.37 2.37 0.00", "N 2.67 1.54 0.00", "B 0.00 4.64 0.00", "N 1.35 3.89 0.00", "B 4.01 -2.32 0.00", "B 3.99 2.30 0.00", "N -4.04 -0.78 0.00", "B -4.01 -2.32 0.00", "N -2.70 -3.11 0.00", "B -2.73 0.00 0.00", "N -1.63 -0.94 0.00", "B -3.99 2.31 0.00", "N -2.67 1.54 0.00", "B 0.00 -4.61 0.00", "B -1.36 -2.37 0.00", "N 0.00 -3.09 0.00"], "landing_from_above": ["Ru 0.00 0.00 0.88", "N 1.54 -0.89 0.12", "B -1.35 2.39 0.03", "N 0.00 1.78 0.12", "N -1.35 3.89 -0.01", "B 1.39 -2.36 0.03", "N 2.70 -3.11 -0.02", "B 2.74 -0.03 0.03", "N 4.04 -0.78 -0.01", "B 1.35 2.39 0.03", "N 2.66 1.54 0.04", "B 0.00 4.64 -0.02", "N 1.35 3.89 -0.01", "B 4.01 -2.32 -0.02", "B 3.98 2.30 0.01", "N -4.04 -0.78 -0.01", "B -4.01 -2.32 -0.02", "N -2.70 -3.11 -0.01", "B -2.74 -0.03 0.03", "N -1.54 -0.89 0.12", "B -3.98 2.30 0.01", "N -2.66 1.54 0.04", "B 0.00 -4.60 0.01", "B -1.40 -2.36 0.03", "N 0.00 -3.08 0.04"], "top_of_the_path": ["Ru 0.04 -0.02 0.00", "N 1.63 -0.94 0.00", "B -1.36 2.42 0.00", "N -0.01 1.85 0.00", "N -1.35 3.92 0.00", "B 1.41 -2.41 0.00", "N 2.71 -3.14 0.00", "B 2.80 -0.02 0.00", "N 4.07 -0.78 0.00", "B 1.35 2.43 0.00", "N 2.67 1.54 0.00", "B 0.00 4.65 0.00", "N 1.35 3.92 0.00", "B 4.03 -2.33 0.00", "B 3.99 2.31 0.00", "N -4.07 -0.79 0.00", "B -4.03 -2.32 0.00", "N -2.72 -3.13 0.00", "B -2.78 -0.03 0.00", "N -1.61 -0.92 0.00", "B -3.99 2.30 0.00", "N -2.67 1.54 0.00", "B 0.00 -4.61 0.00", "B -1.42 -2.38 0.00", "N 0.00 -3.08 0.00"]}, "run_times": ["relaxation with r²SCAN+rVV10 in our DFT code (2 atoms): 4 s on 8 vCPUs (AMD EPYC).", "starting structures, relaxed by the learned potential PET-MAD-S 1.6 (71 atoms): 71 s on 4 vCPUs (AMD EPYC).", "r²SCAN+rVV10 relaxations in our DFT code, with searches for lower electronic states, 17 runs (71 to 72 atoms): 90 to 269 s each on 16 vCPUs (AMD EPYC).", "a search for resting places and paths, by the learned potential PET-MAD-S 1.6 (72 atoms): 327 s on 8 vCPUs (AMD EPYC).", "r²SCAN+rVV10 climbing elastic band in our DFT code, with a search for lower electronic states at its top (72 atoms): 1,030 s on 16 vCPUs (AMD EPYC).", "single points in our DFT code, with searches for lower electronic states, by r²SCAN+rVV10, rev-vdW-DF2, RPBE, 4 runs (1 to 72 atoms): 44 to 334 s each on 16 vCPUs (AMD EPYC).", "HSE06+rVV10 single point in our DFT code, started from r²SCAN+rVV10's, with searches for lower electronic states, 4 runs (1 to 72 atoms): 16 to 38 s each on one H200.", "single points in our DFT code, with searches for lower electronic states, by r²SCAN+rVV10 (71 atoms): 54 s on 16 vCPUs (AMD EPYC).", "r²SCAN+rVV10 relaxation of the solid metal in our DFT code (2 atoms): 12 s on 8 vCPUs (AMD EPYC)."]}